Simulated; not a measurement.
{"formula": "ScGa2", "space_group": "Imma", "property": "optical response and colour of a metal", "method": {"name": "r²SCAN", "program": "dft", "known_error": "In our tests on 21 metals, its reflectance near 633 nm missed the measured one by 4 percentage points in the median, but by 19 to 28 in copper, TiN and AuAl₂, and in an earlier test by 38 in VN."}, "notes": ["The spectrum is that of independent particles, without local fields or spin–orbit coupling. The free electrons' damping isn't calculated, but taken as 0.1 eV. The transitions between bands are smeared by 0.1 eV, and their lifetimes, which would smooth peaks and dips, are left out.", "A reflectance is a flat surface's at normal incidence, and the colour is that of its mirror reflection in daylight. They and ε are means over polarisations. The film is free-standing and has that mean ε, and the sunlight is AM1.5G. The sphere is far smaller than the wavelength, and a value for a range is a mean over photon energy. The dip is the lowest clear local minimum from 390 to 750 nm, and its place is only rough.", "The lowest plasmon is taken as the first energy at which ε₁ rises through zero with an ε₂ under 2, or under 5 if that zero is sharp. The strongest peak of energy loss can lie far higher. Over 8 eV ε₁ often grazes zero, so the plasmon can be many eV wide, and another zero could have counted. Its energy hasn't been tested against measurement."], "caution": "The crystal's structure or ground state is in some doubt; see the notes after the results.", "structure": {"cell": {"a": 4.072, "b": 6.608, "c": 7.895}, "sites": [["Sc", "4e", 0, 0.25, 0.0624], ["Ga", "8h", 0, 0.0473, 0.6581]], "relaxed_in": "r²SCAN", "starting_structure": "a measured one from the Crystallography Open Database"}, "values": {"unscreened_plasma_energy_of_free_electrons_eV": 4.36, "least_unscreened_plasma_energy_over_polarisations_eV": 4.01, "polarisation_of_plasmon_and_onset": "along b", "lowest_plasmon_eV": 14.7, "interband_onset_eV": null, "reflectance_percent": {"450 nm": 55, "550 nm": 53, "633 nm": 49, "650 nm": 49}, "permittivity_at_633_nm": {"ε1": 7.1, "ε2": 21}, "dip_in_reflectance": {"wavelength_nm": 670, "reflectance_percent": 48}, "interband_ε2": {"0.5 eV": 53, "0.75 eV": 41, "1 eV": 29, "1.25 eV": 23, "1.5 eV": 20, "2 eV": 21, "3 eV": 18, "5 eV": 12}, "colour_CIELAB": {"L*": 77, "a*": -2, "b*": -2, "C*": 3}, "sunlight_absorbed_by_an_opaque_piece_percent": 43, "daylight_through_a_10_nm_film_percent": 20, "width_of_hyperbolic_range_eV": 0.0, "absorption_of_a_small_sphere_in_water_um2_per_um3": {"400 to 700 nm": 11, "700 to 1350 nm": 6.1}, "mean_interband_ε2_from_800_to_2500_nm": 31}, "ground_state": {"method": "r²SCAN", "program": "dft", "energy_above_hull_meV_per_atom": 0, "magnetic_order": "none"}, "notes_on_the_results": {"notes": ["The free electrons' plasma energy is 4.36 eV (4.0 along a, 4.9 along b and 4.2 along c). The plasmon is given for light polarised along b, where the crystal conducts best. That polarisation's ε₁ first rises through zero at 1.45 eV, but with an ε₂ of 16 that is too damped to count as a plasmon. The lowest zero that is sharp, or has little loss, is the plasmon at 14.70 eV.", "For light polarised along b, the ε₂ of the transitions between bands is already over 1 at 0.3 eV, the lowest energy that is looked at, so no onset is given. A clear window, in which it stays under 1 just above the plasmon, is looked for only where the plasmon lies under 5 eV.", "At 633 nm, by axis, ε is 8.0 + 20i along a, 7.0 + 14i along b and 6.2 + 28i along c. Depending on the polarisation, it reflects 49% along a, 43% along b and 56% along c, a contrast of 13 points.", "The absorption of a small sphere of it in water has no strong, clear peak between 0.5 and 5 eV, but rises to 45 μm² per μm³ by 5 eV. The sphere's plasmon needs ε₁ near −3.5 and a small ε₂.", "From 2.22 eV to 3.26 eV, ε₁ is negative for one polarisation and positive for another, and that is the widest of several such stretches. But to count as hyperbolic it has to be larger in size than ε₂ in both, and no such range is 0.05 eV wide. Within that stretch it comes nearest at 2.48 eV, where ε is 5.2 + 19i along a, 8.3 + 20i along b and −7.9 + 23i along c.", "The remaining notes are on the crystal's structure and ground state.", "Learned potentials relaxed some other structures of this formula and put them higher, and DFT didn't calculate them, so one may still be lower."]}, "run_times": {"this_property": ["r²SCAN single point with independent-particle optics (6 atoms, 576 k-points, 42 empty bands): 15 min on 4 vCPUs (Intel Xeon)."]}}